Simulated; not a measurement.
{"formula": "K2NaSnCl5", "space_group": "Cmc2_1", "property": "Bader charges", "method": {"name": "r²SCAN+rVV10, with Bader's analysis of the density", "program": "our DFT code", "known_error": "In our tests on over 100 crystals, our DFT code's and VASP's mean charges of an element differed by 0.01 e in the median, and by about 0.3 e at most, in perchlorates, where our DFT code's match a calculation with all the electrons."}, "notes": ["Sites are numbered by element in the order of the structure's list, and are given only where an element's atoms differ by 0.05 e or more.", "A Bader charge is not an oxidation state: in a salt it's usually smaller, and in an alloy it also counts how the atoms share the space.", "Our own script averages the atoms' charges, and gives any maximum of the density on a bond between two like atoms of a non-metal or metalloid to those atoms.", "The values leave out spin–orbit coupling.", "The remaining notes are on the crystal's structure and ground state.", "The gap of a halide in r²SCAN+rVV10 is typically 25 to 35% too narrow, by our tests."], "caution": "The crystal's structure or ground state is in some doubt; see the notes after the results.", "values": {"mean_charges_e": {"K": 0.87, "Na": 0.88, "Sn": 1.29, "Cl": -0.78}, "charges_of_unlike_sites_e": {"Cl1": -0.7, "Cl2": -0.86, "Cl3": -0.76, "Cl4": -0.84, "Cl5": -0.75}, "mean_basin_volumes_Å3": {"K": 21.9, "Na": 9.6, "Sn": 25.5, "Cl": 35.1}}, "structure": {"cell": {"a": 4.319, "b": 18.232, "c": 12.926}, "sites": [["K", "4a", 0, 0.1111, 0], ["K", "4a", 0, 0.1461, 0.3725], ["Na", "4a", 0, 0.2222, 0.6466], ["Sn", "4a", 0, 0.4626, 0.2193], ["Cl", "4a", 0, 0.0755, 0.6025], ["Cl", "4a", 0, 0.276, 1.0091], ["Cl", "4a", 0, 0.3284, 0.2933], ["Cl", "4a", 0, 0.3672, 0.6847], ["Cl", "4a", 0, 0.5037, 0.4192]], "relaxed_in": "r²SCAN+rVV10", "starting_structure": "a calculated one from the Alexandria database"}, "ground_state": {"method": "r²SCAN+rVV10", "program": "our DFT code", "energy_above_hull_meV_per_atom": 75, "magnetic_order": "none"}, "notes_on_the_results": {"notes": ["The remaining notes are on the crystal's structure and ground state.", "The crystal's relaxation moved far from the starting structure."]}, "run_times": {"this_property": ["Our DFT code, r²SCAN+rVV10 single point with Bader charges (18 atoms, 80 k-points): 22 s on 16 vCPUs (Intel Xeon)."]}}